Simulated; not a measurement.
{"formula": "BaSO3", "space_group": "P2_1/m", "property": "electric field gradients and quadrupole couplings", "method": {"name": "r²SCAN", "program": "dft", "known_error": "In our tests on 74 crystals, 83 quadrupole couplings of various elements lay typically 10% from the measured ones, and within 25% four times in five, though small ones can be far off."}, "notes": ["The gradients are for atoms at rest. Vzz is the tensor's principal value of largest size. A coupling is the size of eQVzz/h, for the isotope's tabulated quadrupole moment Q (Stone, IAEA, INDC(NDS)-0833, 2021). A site's number counts its element's sites in the structure's order.", "The remaining notes are on the crystal's structure and ground state.", "The gap in r²SCAN is typically 20 to 30% too narrow, by our tests."], "values": {"sites": {"Ba": {"Vzz_1e21_V_per_m2": -5.38, "asymmetry": 0.25, "isotope": "137Ba", "quadrupole_coupling_size_MHz": 30.7, "highest_NQR_line_MHz": 15.5}, "S": {"Vzz_1e21_V_per_m2": -20.0, "asymmetry": 0.01, "isotope": "33S", "quadrupole_coupling_size_MHz": 33.6, "highest_NQR_line_MHz": 16.8}, "O1": {"Vzz_1e21_V_per_m2": 12.0, "asymmetry": 0.18, "Vzz_axis": "towards a neighbouring S", "isotope": "17O", "quadrupole_coupling_size_MHz": 7.43, "highest_NQR_line_MHz": 2.21}, "O2": {"Vzz_1e21_V_per_m2": 12.0, "asymmetry": 0.08, "Vzz_axis": "towards a neighbouring S", "isotope": "17O", "quadrupole_coupling_size_MHz": 7.43, "highest_NQR_line_MHz": 2.22}}}, "structure": {"cell": {"a": 4.665, "b": 5.499, "c": 6.637, "beta": 105.99}, "sites": [["Ba", "2e", 0.1579, 0.25, 0.2736], ["S", "2e", 0.4224, 0.25, 0.8252], ["O", "2e", 0.764, 0.25, 0.8702], ["O", "4f", 0.32, 0.0299, 0.6814]], "relaxed_in": "r²SCAN", "starting_structure": "a calculated one from the Open Quantum Materials Database"}, "ground_state": {"method": "r²SCAN", "program": "dft", "energy_above_hull_meV_per_atom": 86, "magnetic_order": "none"}, "notes_on_the_results": {"notes": ["By Löwdin's projections, O1's p orbital along the axis of Vzz holds 1.43 electrons, and the two across it 1.77 each on average; O2's p orbital along the axis of Vzz holds 1.43 electrons, and the two across it 1.77 each on average. These counts move charge from anions to cations, so they compare only between sites with like neighbours, and to about 0.03 electron. In our tests such counts followed large changes of a gradient, but not always those of about 10%."]}, "run_times": {"this_property": ["r²SCAN single point with electric field gradients (10 atoms, 240 k-points): 18 s on 4 vCPUs (Intel Xeon).", "r²SCAN single point (10 atoms, 240 k-points): 28 s on 4 vCPUs (Intel Xeon).", "Together these used 3.1 vCPU-minutes."]}}